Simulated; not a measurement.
{"formula": "BaPd2O4", "space_group": "I4_1/a", "property": "magnetic moments under pressure", "method": {"name": "r²SCAN, from cells of slightly less and more volume with the shape and atoms relaxed, at 0 K", "program": "dft", "known_error": "In our tests of r²SCAN on three strongly magnetic metals, the net moment's fall with pressure was within 12% of the measured one in two of them, but three times too small in YFe₂, and in 29 crystals whose d ln m/d ln V was 1 or more, another meta-GGA found no magnetic order in half, and typically differed by a factor of two in the rest."}, "notes": ["The remaining notes are on the crystal's structure and ground state.", "Without a U, r²SCAN can turn an insulating oxide or halide with moments into a metal.", "r²SCAN can give a metal moments that are too large, or that the real one lacks, and can choose the wrong order."], "values": {"log_moment_slope_with_log_volume": 0.25, "hydrostatic_bulk_modulus_GPa": 90.5}, "structure": {"origin_choice": 2, "cell": {"a": 6.293, "c": 10.314}, "sites": [["Ba", "4a", 0, 0.25, 0.125], ["Pd", "8d", 0, 0, 0.5], ["O", "16f", 0.148, 0.0128, 0.3313]], "relaxed_in": "r²SCAN", "starting_structure": "a calculated one from the Materials Project"}, "ground_state": {"method": "r²SCAN", "program": "dft", "energy_above_hull_meV_per_atom": 76, "magnetic_order": "ferromagnetic"}, "notes_on_the_results": {"notes": ["With 2% less and more volume (steps of 0.02 in ln V), and the shape and atoms relaxed, in the same magnetic order, the pressure changes by +1.89 and −1.73 GPa, which is a bulk modulus of 90.5 GPa. Each 1% of volume changes a by 0.48% and c by 0.05%.", "The integral of the spin density's size, which is 0.30 μB per atom, changes by −0.63% when squeezed and by +0.36% when stretched, so d ln m/d ln V is 0.25. The net moment changes by −0.008 and +0.003 μB per formula unit."]}, "run_times": {"this_property": ["r²SCAN relaxation in a fixed cell, 5 runs (14 atoms, 432 k-points, spin-polarised): from 24 s to 44 s (both of those: 3 steps) on 16 vCPUs (Intel Xeon), summing to 2.7 min."]}}